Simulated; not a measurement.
{"formula": "Ti3RuRh2", "space_group": "P4/mmm", "property": "electric field gradients and quadrupole couplings", "method": {"name": "r²SCAN", "program": "dft", "known_error": "In our tests on 74 crystals, 83 quadrupole couplings of various elements lay typically 10% from the measured ones, and within 25% four times in five, though small ones can be far off."}, "notes": ["The gradients are for atoms at rest. Vzz is the tensor's principal value of largest size. A coupling is the size of eQVzz/h, for the isotope's tabulated quadrupole moment Q (Stone, IAEA, INDC(NDS)-0833, 2021). A site's number counts its element's sites in the structure's order."], "caution": "Some of these results are doubtful; see the notes after them.", "structure": {"cell": {"a": 3.107, "c": 9.088}, "sites": [["Ti", "1a", 0, 0, 0], ["Ti", "2g", 0, 0, 0.3356], ["Ru", "1d", 0.5, 0.5, 0.5], ["Rh", "2h", 0.5, 0.5, 0.1651]], "relaxed_in": "r²SCAN", "starting_structure": "a calculated one from the Alexandria database"}, "values": {"sites": {"Ti1": {"Vzz_1e21_V_per_m2": 0.57, "asymmetry": 0.0, "Vzz_axis": "along c", "isotope": "49Ti", "quadrupole_coupling_size_MHz": 3.37, "highest_NQR_line_MHz": 0.723}, "Ti2": {"Vzz_1e21_V_per_m2": 0.18, "asymmetry": 0.0, "Vzz_axis": "along c", "isotope": "49Ti", "quadrupole_coupling_size_MHz": 1.09, "highest_NQR_line_MHz": 0.235}, "Ru": {"Vzz_1e21_V_per_m2": -0.12, "asymmetry": 0.0, "isotope": "101Ru", "quadrupole_coupling_size_MHz": 1.28, "highest_NQR_line_MHz": 0.385}, "Rh": {"Vzz_1e21_V_per_m2": -2.61, "asymmetry": 0.0}}}, "ground_state": {"method": "r²SCAN", "program": "dft", "energy_above_hull_meV_per_atom": 26, "magnetic_order": "none"}, "notes_on_the_results": {"notes": ["At Ti2, a coarser mesh of k-points changes the gradient by 7%.", "At Ru and Rh, a coarser mesh of k-points may change the gradient by up to a quarter, or by 0.04 × 10²¹ V/m² where it is small."]}, "run_times": {"this_property": ["r²SCAN single point with electric field gradients (6 atoms, 4,332 k-points): 9 s on 16 vCPUs (AMD EPYC).", "r²SCAN single point with electric field gradients (6 atoms, 2,000 k-points): 20 s on 4 vCPUs (AMD EPYC).", "Together these used 3.7 vCPU-minutes."]}}